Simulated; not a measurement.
{"formula": "Ba2CuAs2", "space_group": "C2/m", "property": "plasma frequency and Fermi velocity", "method": {"name": "r²SCAN+rVV10", "program": "The DFT code and BoltzTraP2 26.3.1", "known_error": "In our tests on 28 metals, its plasma frequencies missed the measured ones by 13% in the median and were mostly too high, most of all in the magnets Fe and FeSn, at 1.7 and 2.6 times the measured."}, "caution": "Some of these results are doubtful; see the notes after them.", "structure": {"cell": {"a": 11.819, "b": 4.368, "c": 11.341, "beta": 108.45}, "sites": [["Ba", "4i", 0.0867, 0, 0.407], ["Ba", "4i", 0.3044, 0, 0.8564], ["Cu", "4i", 0.4252, 0, 0.1747], ["As", "4i", 0.0421, 0, 0.909], ["As", "4i", 0.3508, 0, 0.3499]], "relaxed_in": "r²SCAN+rVV10", "starting_structure": "a calculated one from the Alexandria database"}, "values": {"plasma_frequency_eV": null, "rms_fermi_velocity_1e5_m_per_s": null, "resistivity_times_mean_free_path_1e-16_ohm_m2": null}, "ground_state": {"method": "r²SCAN+rVV10", "program": "dft", "energy_above_hull_meV_per_atom": 28, "magnetic_order": "none"}, "notes_on_the_results": {"notes": ["BoltzTraP2 interpolated the bands from 551 irreducible k-points. The sums over the Fermi surface are at 300 K, without spin–orbit coupling. The plasma frequency is Drude's, unscreened. All electrons are taken to have one mean free path λ, which isn't calculated. Correlations that make electrons heavier are left out. The figures below failed a check, so they are only a guide, and aren't given as values.", "The plasma frequency is 0.25 eV along b, 0.13 at 19° from the normal to the ab plane and 0.11 at 19° from a, with a root mean square of 0.17. The root-mean-square velocity is 2.08 × 10⁵ m/s. On their own k-mesh, these sums have 0.007 states per eV and atom at the Fermi level.", "The resistivity times λ is 2000 × 10⁻¹⁶ Ω m² along b, 5600 at 19° from the normal to the ab plane and 7500 at 19° from a, with a harmonic mean of 3700. A product of over 999 isn't given as a value, since it is only rough, and the k-mesh's noise can make it far too low.", "With under 0.02 states per eV and atom at the Fermi level the sums are unsure, since the k-meshes may miss or misjudge such small pockets of carriers. The valence and conduction bands overlap by next to nothing, if at all, so the number of carriers depends strongly on the temperature.", "A plasma frequency under 0.2 eV may be mostly the k-mesh's noise.", "The remaining notes are on the crystal's structure and ground state.", "The ground state's bands, in r²SCAN+rVV10, touch or overlap only slightly, and that functional can close a real gap."]}, "run_times": {"this_property": ["r²SCAN+rVV10 single point with band energies, 5 runs (10 atoms, 180 k-points): from 14 s (bands at 82 k-points) to 28 s (bands at 551 k-points) on 16 vCPUs (AMD EPYC), summing to 1.9 min.", "BoltzTraP2, band interpolation and Boltzmann transport, 3 runs (10 atoms, 3 bands): from 2 s (82 irreducible k-points) to 3 s (551 irreducible k-points) on 4 vCPUs (AMD EPYC), summing to 7 s.", "Together these used 32 vCPU-minutes."]}}